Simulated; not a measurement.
{"formula": "KLiCeSe3", "space_group": "P2_1/m", "property": "orbital make-up of the electronic states", "method": {"name": "r²SCAN+rVV10, with Löwdin's projections of the states", "program": "our DFT code", "known_error": "In our tests on 61 crystals, our DFT code and VASP agreed within 0.05 eV on a centre and 1 point on a share nine times in ten, but another choice of orbitals often changes a share by 10 to 60% of itself, and typically moves a centre by 0.1 eV, or by 0.3 for an early metal's d and 0.7 for a metal's p."}, "notes": ["Our DFT code projects the states on free atoms' orbitals, made orthogonal by Löwdin's method, and our own script averages over energy, so counts and shares are approximate.", "A shell's centre is the mean energy of the middle 80% of its filled states, over all its element's atoms, and its marks are the means around their 10% and 90% points. Its count includes its share of the bonds, so a formally empty shell has one too.", "Energies are from the valence-band top, and states are counted down to −12 eV, or −17 for K 3p, Ce 5d and Se 4p. A shell may have gaps between its marks, so its centre is a mean and needn't be a level. Weight in a distant band can pull a mark far out, and the centre too.", "The shares of the highest filled and the lowest empty state are means over any states that are degenerate with them. Those within 0.3 eV can differ, since a flatter band nearby can outweigh that state.", "The rest of the states lies in shells that aren't named, such as most elements' outer s, or in no orbital, as between the atoms. Most metals' empty p shells aren't projected on, so their neighbours' counts and shares take in part of that weight.", "The d shell of Ce is wide enough to take in part of the neighbours' states, so its weight in the filled states can be too high.", "These states are calculated without spin–orbit coupling, which would split Ce 4f and Se 4p.", "The remaining notes are on the crystal's structure and ground state.", "r²SCAN leaves the 4f electron of trivalent Ce at the Fermi level, which can make an insulator a metal. A partly filled 4f shell has several states in r²SCAN, and a calculation can end in one that is up to 0.1 eV per atom above the lowest."], "caution": "The crystal's structure or ground state is in some doubt; see the notes after the results.", "values": {"filled_shells": {"K 3p": {"electrons_per_atom": 6.0, "centre_eV": -12.91, "lower_mark_eV": -13.0, "upper_mark_eV": -12.8}, "Ce 5d": {"electrons_per_atom": 2.2, "centre_eV": null, "lower_mark_eV": null, "upper_mark_eV": -0.9}, "Ce 4f": {"electrons_per_atom": 1.0, "centre_eV": -0.58, "lower_mark_eV": -1.4, "upper_mark_eV": -0.2}, "Se 4p": {"electrons_per_atom": 4.7, "centre_eV": -1.2, "lower_mark_eV": -2.2, "upper_mark_eV": -0.3}}, "shares_within_0.3_eV_of_the_valence_band_top_percent": {"Se 4p": 82, "Ce 4f": 14, "Ce 5d": 2, "the rest": 2}, "shares_within_0.3_eV_of_the_conduction_band_bottom_percent": {"Ce 4f": 97, "Se 4p": 2, "Ce 5d": 1, "the rest": 1}, "shares_of_the_highest_filled_state_percent": {"Se 4p": 80, "Ce 4f": 18, "the rest": 2}, "shares_of_the_lowest_empty_state_percent": {"Ce 4f": 99}}, "structure": {"cell": {"a": 8.87, "b": 4.274, "c": 9.301, "beta": 104.44}, "sites": [["K", "2e", 0.2014, 0.25, 0.2497], ["Li", "2e", 0.0807, 0.25, 0.5913], ["Ce", "2e", 0.68, 0.25, 0.159], ["Se", "2e", 0.1184, 0.25, 0.8707], ["Se", "2e", 0.5412, 0.25, 0.8402], ["Se", "2e", 0.7912, 0.25, 0.4642]], "relaxed_in": "r²SCAN+rVV10", "starting_structure": "a calculated one from the Alexandria database"}, "ground_state": {"method": "r²SCAN+rVV10", "program": "our DFT code", "energy_above_hull_meV_per_atom": 47, "magnetic_order": "none"}, "notes_on_the_results": {"notes": ["Part of Ce 5d lies far down, among the s bands, which pull its lower mark down to −10.6 eV, and can pull its centre too, which comes out at −2.58 eV, so neither is given as a value.", "The highest energy at which K 3p holds most of the states is −12.81 eV, and the next band begins 0.90 eV above that.", "The remaining notes are on the crystal's structure and ground state.", "At its size, the gap in r²SCAN+rVV10 is typically 20 to 40% too narrow, by our tests, and can be under half the real one.", "Its Ce comes out tetravalent, with no moment, which is doubtful in a compound without N, O, F or Cl: in our tests Ce was trivalent in all 30 such compounds that had a gap and a measured structure, though most of their formulas ask for that. So the real crystal, if it exists, may have moments on Ce, and then a narrower gap or none, whatever the method's usual error."]}, "run_times": {"this_property": ["Our DFT code, r²SCAN+rVV10 single point with density of states (12 atoms, 54 k-points, 546-point k-mesh for the density of states): 76 s on 16 vCPUs (Intel Xeon)."]}}